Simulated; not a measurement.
{"formula": "Sc4Rh2Ir", "space_group": "R-3m", "property": "orbital make-up of the electronic states", "method": {"name": "r²SCAN, with Löwdin's projections of the states", "program": "our DFT code", "known_error": "In our tests on 61 crystals, our DFT code and VASP agreed within 0.05 eV on a centre and 1 point on a share nine times in ten, but another choice of orbitals often changes a share by 10 to 60% of itself, and typically moves a centre by 0.1 eV, or by 0.3 for an early metal's d and 0.7 for a metal's p."}, "notes": ["Our DFT code projects the states on free atoms' orbitals, made orthogonal by Löwdin's method, and our own script averages over energy, so counts and shares are approximate.", "A shell's centre is the mean energy of the middle 80% of its filled states, over all its element's atoms, and its marks are the means around their 10% and 90% points. Its count includes its share of the bonds, so a formally empty shell has one too.", "Energies are from the Fermi level, and states are counted down to −12 eV, or −17 for Sc 3d. A shell may have gaps between its marks, so its centre is a mean and needn't be a level. Weight in a distant band can pull a mark far out, and the centre too.", "Densities of states are of both spins, and are converged to about 5%, except beside narrow peaks and in dips. Those at the Fermi level are averaged over about 0.1 eV, so beside a steep edge they take in its tail.", "The rest of the states lies in shells that aren't named, such as most elements' outer s, or in no orbital, as between the atoms. Most metals' empty p shells aren't projected on, so their neighbours' counts and shares take in part of that weight.", "The d shell of Sc is wide enough to take in part of the neighbours' states, so its weight in the filled states and at the Fermi level can be too high.", "These states are calculated without spin–orbit coupling, which would split Ir 5d."], "structure": {"cell": {"a": 4.515, "c": 22.156}, "sites": [["Sc", "6c", 0, 0, 0.126], ["Sc", "6c", 0, 0, 0.3771], ["Rh", "6c", 0, 0, 0.2516], ["Ir", "3a", 0, 0, 0]], "relaxed_in": "r²SCAN", "starting_structure": "a calculated one from the Alexandria database"}, "values": {"filled_shells": {"Sc 3d": {"electrons_per_atom": 1.8, "centre_eV": -2.13, "lower_mark_eV": -3.9, "upper_mark_eV": -0.3}, "Rh 4d": {"electrons_per_atom": 8.5, "centre_eV": -2.63, "lower_mark_eV": -3.7, "upper_mark_eV": -1.6}, "Ir 5d": {"electrons_per_atom": 8.2, "centre_eV": -2.82, "lower_mark_eV": -4.0, "upper_mark_eV": -1.4}}, "states_at_the_fermi_level_per_eV_per_atom": 0.64, "mean_states_per_eV_per_atom_in_ranges_from_the_fermi_level": {"−1.5 to 0 eV": 0.63, "−0.3 to 0 eV": 0.6, "0 to 0.3 eV": 0.54, "0 to 1.5 eV": 0.6}, "shares_at_the_fermi_level_percent": {"Sc 3d": 64, "Rh 4d": 6, "Ir 5d": 2, "the rest": 28}, "states_at_the_fermi_level_per_eV_per_atom_of_its_element": {"Sc 3d": 0.72, "Rh 4d": 0.14, "Ir 5d": 0.099}}, "ground_state": {"method": "r²SCAN", "program": "our DFT code", "energy_above_hull_meV_per_atom": 78, "magnetic_order": "none"}, "notes_on_the_results": {"notes": ["Within 1.5 eV of the Fermi level the density of states, per eV and atom and averaged over about 0.1 eV, is highest (1.34) at +1.45 eV. Within 1.5 eV of the Fermi level it is lowest (0.24) at +0.95 eV."]}, "run_times": {"this_property": ["Our DFT code, r²SCAN single point with density of states (7 atoms, 9×9×9 k-mesh, 17×17×17 k-mesh for the density of states): 23 s on 16 vCPUs (AMD EPYC)."]}}